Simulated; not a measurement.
{"formula": "BaPt2Zn3", "space_group": "Cmcm", "property": "orbital make-up of the electronic states", "method": {"name": "r²SCAN, with Löwdin's projections of the states", "program": "our DFT code", "known_error": "In our tests on 61 crystals, our DFT code and VASP agreed within 0.05 eV on a centre and 1 point on a share nine times in ten, but another choice of orbitals often changes a share by 10 to 60% of itself, and typically moves a centre by 0.1 eV, or by 0.3 for an early metal's d and 0.7 for a metal's p."}, "notes": ["Our DFT code projects the states on free atoms' orbitals, made orthogonal by Löwdin's method, and our own script averages over energy, so counts and shares are approximate.", "A shell's centre is the mean energy of the middle 80% of its filled states, over all its element's atoms, and its marks are the means around their 10% and 90% points. Its count includes its share of the bonds, so a formally empty shell has one too.", "In our tests against measurement (in arXiv:1505.05245 and arXiv:2007.11150), r²SCAN put the d states of Zn and Cd 1.6 to 3.2 eV too high.", "Energies are from the Fermi level, and states are counted down to −12 eV, or −17 for Ba 5p and Zn 3d. A shell may have gaps between its marks, so its centre is a mean and needn't be a level. Weight in a distant band can pull a mark far out, and the centre too.", "Densities of states are of both spins, and are converged to about 5%, except beside narrow peaks and in dips. Those at the Fermi level are averaged over about 0.1 eV, so beside a steep edge they take in its tail.", "The empty d shell of Ba is projected on for the shares, and not for the counts.", "The d shell of Ba is wide enough to take in part of the neighbours' states, so its weight at the Fermi level can be too high.", "These states are calculated without spin–orbit coupling, which would split Ba 5p and Pt 5d."], "caution": "Some of these results are doubtful; see the notes after them.", "values": {"filled_shells": {"Ba 5p": {"electrons_per_atom": 6.0, "centre_eV": -13.93, "lower_mark_eV": -14.2, "upper_mark_eV": -13.6}, "Pt 5d": {"electrons_per_atom": 9.4, "centre_eV": -3.35, "lower_mark_eV": -5.5, "upper_mark_eV": -1.8}, "Zn 3d": {"electrons_per_atom": 10.0, "centre_eV": -7.41, "lower_mark_eV": -7.8, "upper_mark_eV": -6.8}}, "states_at_the_fermi_level_per_eV_per_atom": 0.42, "mean_states_per_eV_per_atom_in_ranges_from_the_fermi_level": {"−1.5 to 0 eV": 0.36, "−0.3 to 0 eV": 0.43, "0 to 0.3 eV": 0.45, "0 to 1.5 eV": 0.42}, "shares_at_the_fermi_level_percent": {"Ba 5d": 33, "Pt 5d": 14, "Zn 3d": 1, "the rest": 51}, "states_at_the_fermi_level_per_eV_per_atom_of_its_element": {"Ba 5d": 0.85, "Pt 5d": 0.18, "Zn 3d": 0.01}}, "structure": {"cell": {"a": 10.441, "b": 8.095, "c": 5.624}, "sites": [["Ba", "4c", 0, 0.1635, 0.25], ["Pt", "8e", 0.2988, 0, 0], ["Zn", "4c", 0, 0.5758, 0.25], ["Zn", "8g", 0.1954, 0.7726, 0.25]], "relaxed_in": "r²SCAN", "starting_structure": "a calculated one from the Alexandria database"}, "ground_state": {"method": "r²SCAN", "program": "our DFT code", "energy_above_hull_meV_per_atom": 0, "magnetic_order": "none"}, "notes_on_the_results": {"notes": ["Within 1.5 eV of the Fermi level the density of states, per eV and atom and averaged over about 0.1 eV, is highest (0.47) at −1.30 eV. Within 1.5 eV of the Fermi level it is lowest (0.20) at −0.85 eV.", "The rest of the states lies in shells that aren't named, such as most elements' outer s, or in no orbital, as between the atoms. At the Fermi level it is so large that the named shells are a poor description. Most metals' empty p shells aren't projected on, so their neighbours' counts and shares take in part of that weight."]}, "run_times": {"this_property": ["Our DFT code, r²SCAN single point with density of states, 2 runs (12 atoms, 252 k-points, 1,452-point k-mesh for the density of states): 38 to 40 s each on 16 vCPUs (AMD EPYC).", "Of these, the runs added for the analysis of the shells (methods run: r²SCAN) used 10 vCPU-minutes.", "Of these, the runs added for the analysis of the Fermi level (methods run: r²SCAN) used 11 vCPU-minutes.", "A calculation may also rest on runs that weren't added for it."]}}